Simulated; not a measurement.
{"formula": "Bi3AlO6", "space_group": "Cmc2_1", "property": "effective masses", "method": {"name": "r²SCAN without spin–orbit coupling or phonons, as the bare bands' conductivity masses, averaged over each edge's carriers at 300 K", "program": "The DFT code and BoltzTraP2 26.3.1", "known_error": "Without spin–orbit coupling, masses in compounds of Tl, Pb, Bi, Po or At can be far off, and in our tests on two lead chalcogenides were about four times the measured ones or more."}, "notes": ["A carrier's mass is the harmonic mean over directions.", "The distance to the next band is the least at one k-point, among the states within 0.1 eV of the edge.", "Spin–orbit coupling on its heavy atoms can change the masses markedly.", "Coordinates of k are in the reciprocal axes of the conventional cell.", "The remaining notes are on the crystal's structure and ground state.", "With spin–orbit coupling a gap in r²SCAN is usually too narrow, so it needn't be nearer the real one than the gap without."], "values": {"electron_mass_mₑ": 0.81, "electron_masses_by_direction_mₑ": {"along a": 0.53, "along c": 0.98, "along b": 1.3}, "electron_density_of_states_mass_mₑ": 1.3, "effective_density_of_conduction_states_at_300_K_per_cm3": 3.9e+19, "conduction_bottom_at": "near k = (0, 0.01, 0.38)", "distance_to_the_next_conduction_band_eV": 0.0, "hole_mass_mₑ": 2.5, "hole_masses_by_direction_mₑ": {"along c": 1.9, "along b": 2.4, "along a": 3.5}, "hole_density_of_states_mass_mₑ": 3.6, "effective_density_of_valence_states_at_300_K_per_cm3": 1.7e+20, "valence_top_at": "zone-boundary point k = (0, 1, 0.5)", "distance_to_the_next_valence_band_eV": 0.0}, "structure": {"cell": {"a": 9.378, "b": 11.701, "c": 5.452}, "sites": [["Bi", "4a", 0, 0.1037, 0], ["Bi", "8b", 0.1919, 0.385, -0.0128], ["Al", "4a", 0, 0.3031, 0.5457], ["O", "4a", 0, 0.2757, 0.2302], ["O", "4a", 0, 0.4387, 0.6909], ["O", "8b", 0.1574, 0.2461, 0.6876], ["O", "8b", 0.1538, 0.028, 0.2508]], "relaxed_in": "r²SCAN", "starting_structure": "a calculated one from the Alexandria database"}, "ground_state": {"method": "r²SCAN", "program": "dft", "energy_above_hull_meV_per_atom": 84, "magnetic_order": "none"}, "notes_on_the_results": {"notes": ["The remaining notes are on the crystal's structure and ground state.", "Without spin–orbit coupling, a wide gap in r²SCAN of an oxide of Bi is typically within about 10% of the measured edge of absorption."]}, "run_times": {"this_property": ["r²SCAN single point with band energies, 6 runs (20 atoms, 32 k-points): from 12 s (bands at 42 k-points) to 65 s (bands at 320 k-points) on 16 vCPUs (AMD EPYC), summing to 4.2 min.", "r²SCAN single point with band energies (20 atoms, 32 k-points, bands at 2 k-points): 11 s on 4 vCPUs (AMD EPYC).", "BoltzTraP2, band interpolation and Boltzmann transport (20 atoms, 8 bands, 566 irreducible k-points): 21 s on 4 vCPUs (AMD EPYC).", "Together these used 69 vCPU-minutes."]}}